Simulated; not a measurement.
{"formula": "La3InO6", "space_group": "Cmc2_1", "property": "point defect", "of": {"defect": "La on In's site"}, "method": {"name": "DD-RSH-CAM supercell at one k-point, with the atoms held where r²SCAN left them after a search in PBEsol, and corrected for its size", "program": "VASP 6.6.1, with our DFT code for the band gap and the permittivities, and pydefect 0.10.1 for the correction", "known_error": "This sort of defect wasn't checked systematically, but donors' levels deeper than 0.1 eV were 0.4 eV from measured ones on average, and anion vacancies' 0.2 eV."}, "notes": ["Charges from +2 to −2 were calculated, in a supercell of 60 atoms whose images lie 9.6 Å apart. There, at one mean-value k-point, away from Γ, VASP relaxed 19 defect structures with PBEsol, and then, with r²SCAN, the best at each charge that the defect held. A relaxation stops, often at its first step in the second functional, once it is predicted to gain under 4 meV more in the first or 8 meV in the second, and that gain is counted. One that runs out of steps may have up to 50 meV left. The size correction (after Kumagai and Oba) uses a static permittivity of 17.3 to 18.4 by axis.", "An electron that might trap itself beside it wasn't sought. This La has its usual valence at a charge of 0, so at −2 the last electrons may be trapped on the host's atoms beside it. This La has no valence electron left to give once the defect's charge is 0, so at +2 the further holes are on the host's atoms. Only the nearest neighbours are listed, so longer bonds may be left out.", "The remaining notes are on the crystal's structure and ground state.", "The gap in r²SCAN is typically 20 to 30% too narrow, by our tests."], "caution": "Some of these results are doubtful; see the notes after them.", "structure": {"cell": {"a": 9.466, "b": 11.902, "c": 5.842}, "sites": [["La", "4a", 0, 0.1034, 0], ["La", "8b", 0.1958, 0.3934, 0.0432], ["In", "4a", 0, 0.314, 0.5678], ["O", "4a", 0, 0.2823, 0.2256], ["O", "4a", 0, 0.4681, 0.734], ["O", "8b", 0.1594, 0.0135, 0.2732], ["O", "8b", 0.1595, 0.2365, 0.7569]], "relaxed_in": "r²SCAN", "starting_structure": "a calculated one from the Alexandria database"}, "values": {"host_band_gap_eV": 5.44, "stable_charges": [2, 1, 0, -2], "transition_levels": [{"charges": "+2/+1", "above_valence_band_eV": 1.03, "below_conduction_band_eV": 4.4}, {"charges": "+1/0", "above_valence_band_eV": 1.63, "below_conduction_band_eV": 3.81}, {"charges": "0/-2", "above_valence_band_eV": 4.75, "below_conduction_band_eV": 0.69}]}, "ground_state": {"method": "r²SCAN", "program": "our DFT code", "energy_above_hull_meV_per_atom": 29, "magnetic_order": "none"}, "notes_on_the_results": {"notes": ["VASP then ran DD-RSH-CAM on seven of the defect's structures and on the perfect cell, with the atoms held. Those are the states that were stable in r²SCAN or might become so, with any other spin that lay lowest in PBEsol but that neither of the two could hold, and the hybrid hasn't tested any other charge. The valence-band top is the perfect cell's highest level, moved by r²SCAN's step from its k-point to the true top, and the gap of 5.4 eV is DD-RSH-CAM's by our DFT code. DD-RSH-CAM's share of exact exchange falls from 100% at short range to 24% at long range, which is the inverse of the crystal's electronic permittivity, and is half way between at 0.3 Å.", "As the Fermi level rises through the gap, the defect's charge goes from +2 to +1, then 0, then −2. (+2/+1) lies 1.03 eV above the valence-band top and 4.40 eV below the conduction-band bottom. (+1/0) lies 1.63 eV above the valence-band top and 3.81 eV below the conduction-band bottom. (0/−2) lies 4.75 eV above the valence-band top and 0.69 eV below the conduction-band bottom. It takes more than one electron at once (negative U), and there the charge −1 lies 0.53 eV higher.", "Counting from the valence-band top, the study from r²SCAN's energies, in HSE06's gap of 4.3 eV, has (+1/0) at 0.90 eV; (0/−2) at 3.67 eV. That puts (+1/0) 3.38 eV and (0/−2) 0.61 eV below HSE06's conduction-band bottom. That study's energy at a charge of +1 isn't plain r²SCAN's, whose self-interaction tends to spread a carrier. The trapped hole's energy is taken from its orbital, as calculated in the same structure without that carrier.", "At a charge of 0, it has 4 O at 2.26 to 2.30 Å, where In had 4 O at 2.03 to 2.09 Å. At a charge of +1, with one unpaired electron and 87% of the atoms' spin on two O, it has 4 O at 2.23 to 2.33 Å, where In had 4 O at 2.03 to 2.09 Å, and lies 0.3 Å off the site. At a charge of −2, it has 5 O at 2.27 to 2.60 Å, where In had 4 O at 2.03 to 2.09 Å, and lies 0.4 Å off the site, and 2 O atoms have moved 0.7 to 0.9 Å off their sites. At a charge of +2, it has 5 O at 2.24 to 2.45 Å, where In had 4 O at 2.03 to 2.09 Å, and one O atom has moved 1.2 Å towards the defect's site, and two O have formed a bond of 1.52 Å.", "At a charge of +2, DD-RSH-CAM leaves a force of 1.6 eV/Å, net of any in the perfect cell, on an atom, so that state might gain up to some tenths of an eV by relaxing. With self-interaction taken out, the study in r²SCAN traps a hole 0.90 eV from the valence-band top, at a charge of +1. Methods can differ by half an eV or more on such a carrier, even on one structure.", "At a charge of −2 at least one starting structure didn't settle, or rearranged the whole cell, and is left out. Where La has a partly filled d or f shell, its levels are less sure, since its structures and spins come from semilocal functionals, and a hybrid too can misplace such a shell.", "In the study in r²SCAN, the last hole at a charge of +2 is bound hardly more deeply, if at all, than one that traps itself in the perfect crystal, which gains 0.50 eV with its self-interaction avoided. So it may belong or pass to the host, and that charge may not be stable. In the study in r²SCAN, but for the move of the conduction-band bottom to HSE06's, the last electron at a charge of −2 is bound hardly more deeply, if at all, than one that traps itself in the perfect crystal, which gains perhaps 0.26 eV with its self-interaction avoided. So it may belong or pass to the host, and that charge may not be stable. In our tests on nine oxides of Zn, Cd or main-group metals, DD-RSH-CAM's gap was always wider than the measured one, by 0.7 eV on average. So this gap may be too wide, and levels may lie nearer one edge or both than is given."]}, "run_times": {"this_property": ["Our DFT code, r²SCAN DFPT permittivity and Born charges with their ground state (20 atoms, 32 k-points, further k-points of its own for the field's response): 21 s on 16 vCPUs (AMD EPYC).", "Our DFT code, RPA@r²SCAN dielectric matrix at one q-point with its ground state (20 atoms, 2 k-points, 1,373 empty bands, 150 eV screening cutoff): 35 s on 16 vCPUs (AMD EPYC).", "Our DFT code, DD-RSH-CAM single point (20 atoms, 16 k-points): 57 s on 16 vCPUs (Intel Xeon 6975P-C).", "Our DFT code, DD-RSH-CAM's screened stand-in single point with band energies (20 atoms, 16 k-points, bands at 2 k-points): 1.8 min on 16 vCPUs (Intel Xeon).", "Our DFT code, r²SCAN single point (20 atoms, 32 k-points): 20 s on 4 vCPUs (Intel Xeon Platinum 8488C).", "Our DFT code, HSE06 single point with band energies (20 atoms, 16 k-points, bands at 2 k-points): 47 s on 16 vCPUs (AMD EPYC 9R45).", "Our DFT code, r²SCAN single point with band energies (20 atoms, 54 k-points, bands at 4 k-points): 64 s on 4 vCPUs (AMD EPYC 7R43).", "Our DFT code, r²SCAN DFPT Γ-point phonons, permittivity and Born charges with their ground state (20 atoms, 32 k-points, further k-points of its own for the field's response): 1.7 min on 16 vCPUs (AMD EPYC).", "pydefect, finite-size charge corrections, 32 runs: 2 to 6 s each on 4 vCPUs, summing to 1.8 min.", "Its runs, timed or not, include those on the perfect crystal, and the semilocal search for the defect's structures."]}}